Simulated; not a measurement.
{"formula": "Ni3Ir2Ga3", "space_group": "Cmmm", "property": "Bader charges", "method": {"name": "r²SCAN, with Bader's analysis of the density", "program": "our DFT code", "known_error": "In our tests on over 100 crystals, our DFT code's and VASP's mean charges of an element differed by 0.01 e in the median, and by about 0.3 e at most, in perchlorates, where our DFT code's match a calculation with all the electrons."}, "notes": ["Sites are numbered by element in the order of the structure's list, and are given only where an element's atoms differ by 0.05 e or more.", "A Bader charge is not an oxidation state: in a salt it's usually smaller, and in an alloy it also counts how the atoms share the space.", "Our own script averages the atoms' charges, and gives any maximum of the density on a bond between two like atoms of a non-metal or metalloid to those atoms.", "Electrons between the atoms, as in an electride, count as an atom's unless the density has a maximum there.", "The values leave out spin–orbit coupling."], "caution": "The crystal's structure or ground state is in some doubt; see the notes after the results.", "structure": {"cell": {"a": 6.916, "b": 7.591, "c": 3.861}, "sites": [["Ni", "2a", 0, 0, 0], ["Ni", "4e", 0.25, 0.25, 0], ["Ir", "4h", 0.2751, 0, 0.5], ["Ga", "2b", 0.5, 0, 0], ["Ga", "4j", 0, 0.2202, 0.5]], "relaxed_in": "r²SCAN", "starting_structure": "a calculated one, made by putting other elements into a structure from the Materials Project or the Crystallography Open Database and relaxing it with the learned potential PET-OMat"}, "values": {"mean_charges_e": {"Ni": -0.01, "Ir": -0.96, "Ga": 0.65}, "charges_of_unlike_sites_e": {"Ni1": 0.04, "Ni2": -0.04}, "mean_basin_volumes_Å3": {"Ni": 11.3, "Ir": 17.9, "Ga": 10.6}}, "ground_state": {"method": "r²SCAN", "program": "our DFT code", "energy_above_hull_meV_per_atom": 0, "magnetic_order": "ferromagnetic"}, "notes_on_the_results": {"notes": ["The remaining notes are on the crystal's structure and ground state.", "DFT often gives a metal weak moments that the real one lacks, so this one's may not be real.", "Spin–orbit coupling takes the ground state's largest spin moment from 0.35 to 0.23 μB."]}, "run_times": {"this_property": ["Our DFT code, r²SCAN single point with Bader charges (8 atoms, 1,000 k-points, spin-polarised): 55 s on 16 vCPUs (AMD EPYC)."]}}